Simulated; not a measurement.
{"material": "amorphous Ni₅₄Si₃₄B₁₂", "nominal_atomic_percent": {"B": 12.0, "Ni": 54.0, "Si": 34.0}, "how_its_cells_were_made": "The learned potential PET-MAD-S 1.6 cooled 6 melts of about 100 atoms (starting temperature 2100 to 2500 K) at 59 to 69 K/ps, with its pressure corrected to DFT's, to 45% of their starting temperature, and then to 300 K in a few ps. VASP, in r²SCAN at one k-point, without spin, then relaxed each glass's atoms and volume at 0 K. So fast a quench leaves more disorder than a real glass has, and the composition may really crystallise or unmix.", "cell": "Number 6 of 6. One cell's values scatter about the glass's.", "atoms_in_the_cell": {"B": 12, "Ni": 54, "Si": 34}, "structure": {"method": "A learned potential's quench, relaxed in r²SCAN by VASP.", "cubic_cell_side_angstrom": 10.254, "positions_angstrom": {"B": [[4.23, 7.98, 7.34], [5.65, 7.48, 8.03], [7.03, 8.36, 5.34], [5.53, 9.29, 5.35], [3.99, 9.3, 6.18], [9.48, 6.09, 9.32], [0.93, 5.54, 8.97], [0.42, 10.21, 4.22], [8.97, 7.1, 7.97], [10.11, 9.22, 2.87], [2.76, 1.4, 1.35], [8.66, 7.61, 9.58]], "Ni": [[1.09, 0.07, 1.0], [3.81, 6.87, 3.26], [7.1, 7.9, 0.61], [1.18, 8.19, 4.34], [7.41, 1.72, 2.01], [9.76, 4.21, 10.0], [9.19, 1.67, 0.06], [8.11, 6.79, 6.19], [2.08, 5.5, 7.23], [4.46, 8.48, 9.52], [6.46, 1.5, 9.77], [6.03, 3.93, 8.79], [8.55, 2.27, 6.39], [2.87, 4.41, 4.93], [8.92, 4.43, 5.26], [9.43, 2.93, 3.18], [2.28, 8.17, 6.77], [2.63, 2.58, 6.64], [6.29, 3.85, 2.02], [5.66, 9.88, 1.24], [4.27, 5.17, 1.31], [3.62, 3.06, 10.24], [0.5, 7.65, 8.76], [3.23, 3.12, 2.47], [7.23, 10.24, 6.07], [8.48, 5.96, 0.94], [2.9, 7.09, 0.73], [5.42, 9.75, 7.68], [4.0, 0.66, 9.92], [1.05, 2.69, 1.18], [4.57, 5.9, 6.58], [4.84, 1.05, 5.8], [1.56, 1.24, 3.09], [0.65, 6.3, 0.63], [8.9, 8.61, 4.6], [7.95, 9.61, 2.47], [1.48, 5.89, 3.19], [5.31, 2.47, 3.8], [3.96, 0.53, 2.87], [0.78, 1.17, 7.63], [5.76, 8.5, 3.34], [4.69, 6.06, 9.15], [8.43, 0.5, 8.24], [9.59, 5.04, 7.57], [6.38, 4.62, 4.89], [2.14, 9.49, 9.1], [6.3, 6.18, 2.64], [1.5, 3.57, 8.7], [7.16, 6.21, 8.55], [2.29, 0.06, 5.32], [8.67, 0.84, 4.25], [0.55, 1.86, 5.19], [9.57, 8.48, 0.94], [4.57, 2.14, 8.07]], "Si": [[9.59, 0.07, 6.23], [7.38, 4.41, 7.0], [3.15, 0.45, 7.51], [6.33, 0.41, 3.78], [6.32, 5.44, 0.32], [6.65, 1.81, 7.53], [9.56, 2.74, 8.34], [9.63, 0.93, 2.16], [4.8, 3.42, 6.08], [1.31, 7.97, 2.03], [5.81, 6.81, 4.9], [3.13, 2.03, 4.53], [8.21, 7.44, 2.73], [4.59, 4.7, 3.44], [7.45, 8.53, 7.8], [3.69, 4.22, 8.23], [7.76, 10.06, 0.19], [7.49, 2.7, 4.33], [5.11, 1.94, 1.37], [7.65, 3.36, 0.2], [2.61, 6.59, 5.21], [9.8, 6.42, 4.43], [10.24, 8.04, 6.48], [3.6, 8.91, 4.17], [0.76, 3.84, 6.26], [2.18, 4.67, 0.54], [1.25, 3.55, 3.62], [8.11, 4.91, 3.17], [10.19, 9.85, 9.3], [2.68, 7.15, 8.74], [10.19, 4.66, 1.94], [1.91, 1.52, 9.58], [3.24, 9.38, 1.14], [5.0, 7.52, 1.29]]}}, "density": {"method": "The volume that VASP's r²SCAN gave after the learned potential's quench.", "known_error": "Against 31 measured amorphous metals it was 3% high on average, and its root-mean-square error in a change was 9%.", "g_per_cm3": 6.55}, "resistivity": {"method": "Calculated by the Kubo–Greenwood formula, in r²SCAN without spin, by our plane-wave PAW DFT code, at 500 eV on a shifted 3×3×3 mesh. The formula's delta function is broadened to a half-width of 0.1 eV at 1/e of its height. The conductivity is averaged over the axes. The structure is VASP's relaxed one, with no thermal motion, so the temperature enters only by the Fermi function. Spin–orbit coupling, localisation beyond the cell, and a real sample's impurities, voids and surfaces are left out.", "known_error": "It narrowly missed our bar on 93 measured amorphous metals with under 40% of Mn, Fe and Co. It was about 10% low on average, and the root-mean-square error of the logarithm was 26% (32% among films), against 53% for one constant. By a split made afterwards, the 71 that are based on transition metals give 21% against 28%, with 83% of clearly different pairs in the right order, where our bar is 85%. All ten that measure over 300 µΩ cm came out at 0.4 to 0.7 of that. Only one of the 93 held nitrogen, and none was a boride or phosphide of an early transition metal.", "cautions": ["Some of these results are doubtful; see the notes after them."], "at_300_k_microohm_cm": 193.0, "at_other_broadenings_microohm_cm": {"0.05 eV": 229.0, "0.2 eV": 185.0, "0.4 eV": 182.0}, "notes_on_the_results": {"cautions": ["In this cell, the program found no broadening at which the conductivity is level at 300 K.", "Among the checked alloys that were calculated at 100 to 200 µΩ cm, one constant did as well as this method (22%), so a small difference from another such alloy may not be real."]}}, "density_of_states": {"method": "Our sums over the same levels, in r²SCAN without spin, by our plane-wave PAW DFT code, each broadened by exp(−x²/s²) with s = 0.15 eV, and counting both spins.", "known_error": "It wasn't checked against measurements. A measured Sommerfeld coefficient is larger than the bare one, by the electrons' coupling to vibrations and spins.", "at_the_fermi_level_per_ev_and_atom": 0.33}, "run_times": ["r²SCAN ground state and Kubo–Greenwood sums in our DFT code (100 atoms): 147 s on 16 vCPUs (AMD EPYC)."]}